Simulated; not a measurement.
{"formula": "Mo2MnFe3", "space_group": "P6_3/mmc", "property": "relaxed structure and formation energy", "method": {"name": "r²SCAN", "program": "dft", "known_error": "On magnetic metals in our tests, it missed measured formation enthalpies by 0.08 eV per atom and volumes by 2% on average. Its competing phases and elements may have used any of our builds. Put on one zero, their energies agreed within 0.13 meV per atom in nine of ten, but about one magnetic run in fifty ended in another state."}, "notes": ["A learned potential took the relaxation's first steps, and DFT finished it. No distortion of lower symmetry was looked for, except any that an order of spins or orbitals brings, so the crystal may be unstable against one.", "The hull is built from a list of measured and predicted phases of these elements, in the same method. Most of those were relaxed by a learned potential and then loosely by DFT, which in a few left the potential's cell as it was.", "In our tests the cohesive energies of 22 transition metals missed by 0.4 eV per atom on average, and a compound carries its elements' errors in proportion.", "The states at the Fermi level are averaged over about 0.1 eV.", "The formation energy is relative to bcc Mo, antiferromagnetic δ-Mn (lower in r²SCAN than its usual form) and ferromagnetic bcc Fe.", "Our list of phases has no other structure of this formula, so none was compared.", "r²SCAN puts the magnetic metals Cr, Fe and Co too low in energy beside many of their compounds, so one that has been made can seem unstable, most of all where that element is among its competing phases. In our tests, the formation energies of CoSb, Co₂P, Zr₂Co, HfCo₂, FeGe, FeSi and Cr₃Si lay about 0.1 to 0.2 eV per atom above measured ones, but those of Pt's alloys with Cr or Fe (CrPt₃, FePt, FePt₃ and Fe₃Pt) lay about as far below.", "A non-collinear magnetic order, of which none was calculated, may be lower.", "r²SCAN can give a metal moments that are too large, or that the real one lacks, and can choose the wrong order."], "caution": "Some of these results are doubtful; see the notes after them.", "structure": {"cell": {"a": 4.749, "c": 7.993}, "sites": [["Mo", "4f", "1/3", "2/3", 0.0619], ["Mn", "2a", 0, 0, 0], ["Fe", "6h", 0.8296, 0.6592, 0.25]], "relaxed_in": "r²SCAN", "before_relaxation": {"source": "a calculated one from the Open Quantum Materials Database", "space_group": "P6_3/mmc", "cell": {"a": 4.691, "c": 7.674}, "sites": [["Mo", "4f", "1/3", "2/3", 0.0695], ["Mn", "2a", 0, 0, 0], ["Fe", "6h", 0.8277, 0.6554, 0.25]]}}, "values": {"formation_energy_eV_per_atom": 0.144, "energy_above_hull_meV_per_atom": 144, "cohesive_energy_eV_per_atom": 4.6, "band_gap_eV": 0.0, "states_at_fermi_level_per_eV_per_atom": 0.81, "unenhanced_sommerfeld_coefficient_mJ_per_K2_per_mol_of_atoms": 1.9, "density_g_per_cm3": 8.82, "volume_Å3_per_atom": 13.01, "magnetic_order": "ferrimagnetic", "kind_of_order_is_decided_in_this_method": false, "net_moment_μB_per_formula_unit": 3.43, "dimensions_of_bonding": 3, "is_polar": false, "nearest_neighbours_Å": {"Fe–Fe": 2.32, "Mn–Fe": 2.44, "Mo–Mn": 2.79}, "neighbours": {"Mo": "3 Mn at 2.79 Å, 9 Fe (6 at 2.81 and 3 at 2.83 Å) and 4 Mo (3 at 2.91 and 1 at 3.01 Å)", "Mn": "6 Fe at 2.44 Å and 6 Mo at 2.79 Å [icosahedron]", "Fe": "4 Fe (2 at 2.32 and 2 at 2.43 Å), 2 Mn at 2.44 Å and 6 Mo (4 at 2.81 and 2 at 2.83 Å) [icosahedron]"}, "shortest_distances_of_other_pairs_Å": {"Mn–Mn": 4.0}, "lowest_mixture_of_other_formulas": [{"formula": "Fe", "share_of_atoms": 0.5}, {"formula": "Mo", "share_of_atoms": 0.333}, {"formula": "Mn", "share_of_atoms": 0.167}], "energy_above_that_mixture_meV_per_atom": 144}, "notes_on_the_results": {"notes": ["The relaxed crystal is itself among the listed phases, one from OQMD.", "The magnetic order is undecided, since the lowest states are too close to rank with confidence.", "In its magnetic order, a distortion shifts atoms by up to 0.06 Å, which is averaged out in the structure that is given."]}, "run_times": {"relaxation_and_ground_state": ["The learned potential PET-OMat, first guess at the structure, which DFT may not use (12 atoms): 8 s on 4 vCPUs (AMD EPYC).", "r²SCAN single point (12 atoms, 75 k-points, spin-polarised): 2.4 min on 4 vCPUs (AMD EPYC).", "r²SCAN relaxation, 4 runs (12 atoms, 320 k-points, spin-polarised): from 17 s (7 steps) to 86 s (18 steps) on 16 vCPUs (AMD EPYC), summing to 2.5 min.", "r²SCAN single point, 9 runs (12 atoms, spin-polarised, light settings): from 19 s to 36 s (both of those: 320 k-points) on 4 vCPUs (AMD EPYC), summing to 3.7 min.", "r²SCAN single point, 28 runs (spin-polarised): from 10 s (12 atoms, 405 k-points, light settings) to 1.9 min (24 atoms, 250 k-points, light settings) on 16 vCPUs, summing to 17 min.", "r²SCAN single point with band energies (12 atoms, 847 k-points, bands at 138 k-points, spin-polarised): 35 s on 16 vCPUs (AMD EPYC).", "Together these used 5.7 vCPU-hours."]}}